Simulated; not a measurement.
{"formula": "SnON", "space_group": "C2/m", "property": "electric field gradients and quadrupole couplings", "method": {"name": "r²SCAN+rVV10", "program": "dft", "known_error": "In our tests on 74 crystals, 83 quadrupole couplings of various elements lay typically 10% from the measured ones, and within 25% four times in five, though small ones can be far off."}, "notes": ["The gradients are for atoms at rest. Vzz is the tensor's principal value of largest size. A coupling is the size of eQVzz/h, for the isotope's tabulated quadrupole moment Q (Stone, IAEA, INDC(NDS)-0833, 2021).", "Spin–orbit coupling is left out, which can move the gradients at and beside Sn. In our tests it moved some heavy elements' by next to nothing, and Bi's in Bi₂Se₃ by over half.", "The remaining notes are on the crystal's structure and ground state.", "The gap in r²SCAN+rVV10 is typically 20 to 30% too narrow, by our tests."], "caution": "The crystal's structure or ground state is in some doubt; see the notes after the results.", "values": {"sites": {"Sn": {"Vzz_1e21_V_per_m2": -30.1, "asymmetry": 0.14}, "O": {"Vzz_1e21_V_per_m2": 2.16, "asymmetry": 0.04, "isotope": "17O", "quadrupole_coupling_size_MHz": 1.34, "highest_NQR_line_MHz": 0.402}, "N": {"Vzz_1e21_V_per_m2": -11.3, "asymmetry": 0.01, "Vzz_axis": "towards a neighbouring N", "isotope": "14N", "quadrupole_coupling_size_MHz": 5.58, "highest_NQR_line_MHz": 4.2}}}, "structure": {"cell": {"a": 5.148, "b": 4.528, "c": 9.76, "beta": 100.51}, "sites": [["Sn", "4i", 0.3683, 0, 0.1439], ["O", "4i", 0.2516, 0, 0.923], ["N", "4i", 0.0489, 0, 0.5548]], "relaxed_in": "r²SCAN+rVV10", "starting_structure": "a calculated one from the Alexandria database"}, "ground_state": {"method": "r²SCAN+rVV10", "program": "dft", "energy_above_hull_meV_per_atom": 148, "magnetic_order": "none"}, "notes_on_the_results": {"notes": ["By Löwdin's projections, N's p orbital along the axis of Vzz holds 1.35 electrons, and the two across it 1.00 each on average. These counts move charge from anions to cations, so they compare only between sites with like neighbours, and to about 0.03 electron. In our tests such counts followed large changes of a gradient, but not always those of about 10%.", "The remaining notes are on the crystal's structure and ground state.", "The crystal's relaxation moved far from the starting structure."]}, "run_times": {"this_property": ["r²SCAN+rVV10 single point with electric field gradients (6 atoms, 384 k-points): 15 s on 4 vCPUs (AMD EPYC).", "r²SCAN+rVV10 single point (6 atoms, 384 k-points): 16 s on 4 vCPUs (AMD EPYC).", "Together these used 2.1 vCPU-minutes."]}}